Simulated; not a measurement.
{"property": "hyperfine couplings of a paramagnetic defect, as ESR and ENDOR would see them", "host": "wurtzite AlN", "formula": "AlN", "defect": "a vacancy of Al next to an interstitial H", "symbol": "v_Al–H_i", "charge": 0, "spin_S": "1", "method": "Every coupling is calculated by DFT, and not measured, in the plane-wave PAW program VASP 6.6.1 (a patched build), with the tensors as in Szász, Hornos, Marsman and Gali (Phys. Rev. B 88, 075202). Each is under its method's name: the screened hybrid HSE06; DD-PBE0, an unscreened hybrid with a share of 1/ε∞ = 0.236 of exact exchange (with ε∞ from r²SCAN in our DFT code); the meta-GGA r²SCAN; or the GGA PBEsol. With less exact exchange a trapped carrier tends to spread further. The cell has 160 sites, on r²SCAN's lattice from our DFT code, with the Γ point alone, a cutoff of 400 eV and the PAW files Al_GW, H and N. The starting structure and the spin came from an earlier search over sites, shapes and spins, in r²SCAN and HSE06 in our DFT code. HSE06 relaxed it at that spin, aiming at forces under 0.05 eV/Å. Each method was then made self-consistent at that one structure and spin, from HSE06's orbitals. To show the one k-point's error, which is probably smaller in the hybrids, PBEsol was also run on a 2×2×2 Monkhorst–Pack mesh. The contact term includes VASP's perturbative term for the core's polarisation at N, which VASP finds with a GGA's potential in every method. It leaves out the frozen core's polarisation at Al. No zero-field splitting is given, since this method can't give one for spins on heavier atoms or on separate anions. The calculation is scalar-relativistic, with no spin–orbit coupling, and so has no g shift and no orbital term. It has no vibrations either. Nuclear spins, moments and abundances are from EasySpin's table, after Stone (IAEA INDC(NDS)-0658 and 0650).", "lab_check": "For nuclei other than transition-metal guests' own, the method passed its check against 73 measured couplings of 45 centres: HSE06's median error in a coupling's size was 7%, with 65 within 30%. DD-PBE0's was 7%, r²SCAN's 10% and PBEsol's 19%. HSE06's median error in 16 measured quadrupole couplings' sizes was 8%, and 58 of 71 centres had the point group of their source's model. Signs weren't checked, and many of the measured values were read from abstracts or from others' tables. Another 8 measured centres have no finished calculation.", "known_error": "In tests in HSE06 on a few centres, the largest coupling of the atom with the most spin changed by up to 7% in a cell twice as large (5 centres, in SiC, AlN, Si₃N₄ and HfO₂), by up to 3% with a higher cutoff and finer grids (9 centres), and by under 1% when relaxed further (10). In the first two of those tests, weaker couplings changed by up to 11% and 6%. All of those were at the Γ point. For five more centres in smaller cells of InGaZnO₄, In₂O₃ and ZnO, three of them at a mean-value point, the higher cutoff and finer grids changed none by over 4%. In narrower gaps the spin reaches further, and the errors are larger: for Se⁺ in Si, in PBEsol, 512 sites on a mesh changed the nearest Si's coupling by about 20%, and a weaker one by over a factor of two. Each PAW file was tested on a few small radicals or free ions, against all-electron X2C in PySCF in the same functional, with the coupling's operator by our own code. Each isotope below has VASP's error in a for the worst test with s-like spin, and for the worst with pure p or d spin, whose a comes from polarisation alone, where there was such a test. Those errors are percentages of the all-electron HSE06 value, and a positive one lies on the side away from zero. With p or d spin, much of r²SCAN's and PBEsol's difference from HSE06 in a is this error in the core's treatment, so b and the atoms' spins compare the functionals more fairly. The field gradients weren't tested in that way. Quadrupole couplings of B, Zn, Ga, Ge and In may be somewhat off. Searching 61 defects again, with three times the random moves, found a lower state at 7 of their 183 stable charges (4%).", "definitions": "Couplings are for H = S·A·I, with the state's whole spin S, and include the sign of the isotope's magnetic moment. The isotropic part a is the contact term. The axial part b is half of the dipolar principal value of largest size, so an axial tensor has a + 2b along its axis and a − b across it. At g = 2, 28.0 MHz splits a line by 1 mT. Vzz is the electric field gradient's principal value of largest size, and η is |Vxx − Vyy|/|Vzz|. In the methods other than HSE06, b and Vzz are from the principal values whose axes lie nearest to HSE06's. An atom's spin is the net spin, in electrons, of all the space that is nearer to it than to any other atom, so a vacancy's is shared among its neighbours. The parts by angular momentum are those within its PAW sphere, which misses much of a diffuse orbital and can take in some of a neighbour's. Places are in Å from the defect's middle. They and the axes are in the Cartesian frame of the primitive cell below. A small v is a vacancy.", "notes": ["Another state, with Sz = 0, was relaxed too, and in HSE06 lies 0.04 eV above this one. That one has opposed spins, and so is a mixture of spin states, whose own energies usually lie further apart.", "The quadrupole coupling of Al may be somewhat too small, through its PAW file."], "structure_in_HSE06": {"in_words": "One H lies between the sites, with 1 N at 1.03 Å. A 4-fold site of Al is empty, 0.96 Å from the H.", "atoms_as_element_x_y_z_spin": ["H 0.00 0.47 -0.11 0.01", "N 0.00 1.42 -0.51 0.00", "N 0.00 -0.47 2.13 0.23", "N 1.75 -1.48 -0.55 0.76", "N -1.75 -1.48 -0.55 0.76", "Al 1.58 2.24 0.13 0.00", "Al -1.58 2.24 0.13 0.00", "Al 0.00 1.33 -2.40 0.00"]}, "spin_on_all_atoms_by_element": {"HSE06": {"Al": 0.01, "H": 0.01, "N": 1.98}, "DD-PBE0": {"Al": 0.01, "H": 0.01, "N": 1.98}, "r²SCAN": {"Al": 0.0, "H": 0.01, "N": 1.99}, "PBEsol": {"Al": 0.04, "H": 0.01, "N": 1.94}, "PBEsol on the mesh": {"Al": 0.05, "H": 0.01, "N": 1.94}}, "isotopes": {"¹H": {"I": "1/2", "γ/2π_MHz/T": 42.577, "natural_abundance_percent": 99.9885, "tests_on_radicals": {"with s-like spin": {"all_electron_a_in_HSE06_MHz": 1440, "VASP's_error_percent": {"HSE06": 0, "r²SCAN": 1, "PBEsol": 0}}}}, "¹⁴N": {"I": "1", "γ/2π_MHz/T": 3.078, "Q_barn": 0.02044, "natural_abundance_percent": 99.632, "tests_on_radicals": {"with s-like spin": {"all_electron_a_in_HSE06_MHz": 127, "VASP's_error_percent": {"HSE06": 2, "r²SCAN": 13, "PBEsol": 5}}, "with pure p spin": {"all_electron_a_in_HSE06_MHz": 26.2, "VASP's_error_percent": {"HSE06": 6, "r²SCAN": 67, "PBEsol": 22}}, "VASP's_error_in_b_in_HSE06_percent": 3}}, "²⁷Al": {"I": "5/2", "γ/2π_MHz/T": 11.103, "Q_barn": 0.1466, "natural_abundance_percent": 100.0, "tests_on_radicals": {"with s-like spin": {"all_electron_a_in_HSE06_MHz": 640, "VASP's_error_percent": {"HSE06": -1, "r²SCAN": -5, "PBEsol": 0}}, "with pure p spin": {"all_electron_a_in_HSE06_MHz": -118, "VASP's_error_percent": {"HSE06": 4, "r²SCAN": 11, "PBEsol": -4}}, "VASP's_error_in_b_in_HSE06_percent": 0}}}, "about_the_shells": "No symmetry was imposed on the runs. The approximate point group has those of the crystal's operations that keep the nearby atoms within 0.07 Å (0.2 Å in a flexible network, if its bonds match), and the main spins and their couplings within 15%, in HSE06 or on a mesh if one was run. Spins and tensors are averaged over it, since the supercell and its k-point often have less symmetry than the defect. Where they split like nuclei by more than that, the group found is too low. A shell is the nuclei of one element that lie about as far from the defect's middle and whose principal values match within about 5% of the largest, by symmetry or by chance. Its values are their mean, and its place, neighbours and axis are those of one of them. Only the defect's own atoms, those with the most spin and the most strongly coupled are given, and none that lies nearly as close to the defect's image in the next cell. The values are for one frozen structure, whose spin can be gathered on fewer atoms than ESR finds. A real centre that hops or tunnels between like distortions shows their average, and one on another of the host's sites may differ.", "approximate_point_group": "Cs", "shells": [{"nucleus": "¹H", "count": 1, "role": "the defect's own", "place_Å": "0.00 0.47 -0.11", "from_the_nearest_atom_with_the_most_spin_Å": 2.65, "neighbours": "1 N at 1.03 Å", "spin_on_each_atom": {"HSE06": 0.009, "DD-PBE0": 0.009, "r²SCAN": 0.009, "PBEsol": 0.014, "PBEsol on the mesh": 0.014}, "spin_in_its_sphere_in_HSE06": {"p": -0.001}, "isotropic_a_MHz": {"HSE06": 0.72, "DD-PBE0": 0.74, "r²SCAN": 0.7, "PBEsol": 0.02, "PBEsol on the mesh": -0.01}, "axial_b_MHz": {"HSE06": -1.32, "DD-PBE0": -1.29, "r²SCAN": -1.0, "PBEsol": -0.61, "PBEsol on the mesh": -0.65}, "principal_values_in_HSE06_MHz": [3.02, -1.93, 1.07], "axis_of_b_in_HSE06": "0.00 -0.17 0.98"}, {"nucleus": "¹⁴N", "count": 2, "role": "the one with the most spin in HSE06", "place_Å": "-1.75 -1.48 -0.55", "neighbours": "3 Al at 1.87 to 1.89 Å", "spin_on_each_atom": {"HSE06": 0.763, "DD-PBE0": 0.759, "r²SCAN": 0.716, "PBEsol": 0.618, "PBEsol on the mesh": 0.624}, "spin_in_its_sphere_in_HSE06": {"s": 0.02, "p": 0.485}, "isotropic_a_MHz": {"HSE06": 14.1, "DD-PBE0": 13.7, "r²SCAN": 23.5, "PBEsol": 9.49, "PBEsol on the mesh": 9.73}, "core's_part_of_a_in_HSE06_MHz": -17.4, "axial_b_MHz": {"HSE06": 17.4, "DD-PBE0": 17.4, "r²SCAN": 16.6, "PBEsol": 13.8, "PBEsol on the mesh": 14.0}, "principal_values_in_HSE06_MHz": [48.9, -3.48, -3.18], "axis_of_b_in_HSE06": "0.82 0.45 0.36", "quadrupole_coupling_eQVzz/h_MHz": {"HSE06": 5.19, "DD-PBE0": 5.18, "r²SCAN": 4.84, "PBEsol": 4.02, "PBEsol on the mesh": 4.11}, "η_in_HSE06": 0.03}, {"nucleus": "¹⁴N", "count": 1, "place_Å": "0.00 -0.47 2.13", "from_the_nearest_atom_with_the_most_spin_Å": 3.35, "neighbours": "3 Al at 1.83 to 1.84 Å", "spin_on_each_atom": {"HSE06": 0.23, "DD-PBE0": 0.235, "r²SCAN": 0.283, "PBEsol": 0.339, "PBEsol on the mesh": 0.335}, "spin_in_its_sphere_in_HSE06": {"s": 0.01, "p": 0.158}, "isotropic_a_MHz": {"HSE06": 9.82, "DD-PBE0": 9.73, "r²SCAN": 13.5, "PBEsol": 8.99, "PBEsol on the mesh": 8.99}, "core's_part_of_a_in_HSE06_MHz": -5.64, "axial_b_MHz": {"HSE06": 5.5, "DD-PBE0": 5.6, "r²SCAN": 6.69, "PBEsol": 7.64, "PBEsol on the mesh": 7.54}, "principal_values_in_HSE06_MHz": [20.8, 4.57, 4.06], "axis_of_b_in_HSE06": "0.00 0.12 0.99", "quadrupole_coupling_eQVzz/h_MHz": {"HSE06": 1.39, "DD-PBE0": 1.42, "r²SCAN": 1.79, "PBEsol": 2.23, "PBEsol on the mesh": 2.17}, "η_in_HSE06": 0.0}, {"nucleus": "²⁷Al", "count": 2, "place_Å": "3.14 -0.44 0.15", "from_the_nearest_atom_with_the_most_spin_Å": 1.87, "neighbours": "4 N at 1.87 to 1.89 Å", "spin_on_each_atom": {"HSE06": 0.0, "DD-PBE0": 0.0, "r²SCAN": -0.002, "PBEsol": 0.002, "PBEsol on the mesh": 0.003}, "spin_in_its_sphere_in_HSE06": {"s": -0.003, "p": -0.005, "d": 0.004}, "isotropic_a_MHz": {"HSE06": -13.9, "DD-PBE0": -13.8, "r²SCAN": -13.7, "PBEsol": -11.3, "PBEsol on the mesh": -9.92}, "axial_b_MHz": {"HSE06": 0.62, "DD-PBE0": 0.62, "r²SCAN": 0.51, "PBEsol": 0.56, "PBEsol on the mesh": 0.53}, "principal_values_in_HSE06_MHz": [-14.6, -14.4, -12.7], "axis_of_b_in_HSE06": "0.63 0.64 0.44", "quadrupole_coupling_eQVzz/h_MHz": {"HSE06": 2.66, "DD-PBE0": 2.66, "r²SCAN": 2.47, "PBEsol": 2.53, "PBEsol on the mesh": 2.46}, "η_in_HSE06": 0.72}, {"nucleus": "²⁷Al", "count": 2, "place_Å": "-1.55 -3.20 0.15", "from_the_nearest_atom_with_the_most_spin_Å": 1.87, "neighbours": "4 N at 1.87 to 1.89 Å", "spin_on_each_atom": {"HSE06": -0.002, "DD-PBE0": -0.002, "r²SCAN": -0.003, "PBEsol": 0.0, "PBEsol on the mesh": 0.0}, "spin_in_its_sphere_in_HSE06": {"s": -0.003, "p": -0.005, "d": 0.004}, "isotropic_a_MHz": {"HSE06": -13.4, "DD-PBE0": -13.3, "r²SCAN": -13.3, "PBEsol": -10.7, "PBEsol on the mesh": -10.8}, "axial_b_MHz": {"HSE06": 0.44, "DD-PBE0": 0.44, "r²SCAN": 0.32, "PBEsol": 0.33, "PBEsol on the mesh": 0.34}, "principal_values_in_HSE06_MHz": [-13.9, -13.7, -12.5], "axis_of_b_in_HSE06": "-0.27 0.83 -0.48", "quadrupole_coupling_eQVzz/h_MHz": {"HSE06": 2.61, "DD-PBE0": 2.6, "r²SCAN": 2.44, "PBEsol": 2.48, "PBEsol on the mesh": 2.45}, "η_in_HSE06": 0.86}, {"nucleus": "²⁷Al", "count": 2, "place_Å": "1.55 -1.37 -2.42", "from_the_nearest_atom_with_the_most_spin_Å": 1.89, "neighbours": "4 N at 1.87 to 1.89 Å", "spin_on_each_atom": {"HSE06": 0.004, "DD-PBE0": 0.004, "r²SCAN": 0.001, "PBEsol": 0.005, "PBEsol on the mesh": 0.005}, "spin_in_its_sphere_in_HSE06": {"s": -0.003, "p": -0.003, "d": 0.005}, "isotropic_a_MHz": {"HSE06": -11.8, "DD-PBE0": -11.7, "r²SCAN": -11.8, "PBEsol": -9.32, "PBEsol on the mesh": -9.27}, "axial_b_MHz": {"HSE06": 0.82, "DD-PBE0": 0.82, "r²SCAN": 0.69, "PBEsol": 0.68, "PBEsol on the mesh": 0.68}, "principal_values_in_HSE06_MHz": [-12.8, -12.4, -10.1], "axis_of_b_in_HSE06": "0.39 -0.23 0.89", "quadrupole_coupling_eQVzz/h_MHz": {"HSE06": 3.75, "DD-PBE0": 3.74, "r²SCAN": 3.42, "PBEsol": 3.18, "PBEsol on the mesh": 3.17}, "η_in_HSE06": 0.43}, {"nucleus": "²⁷Al", "count": 2, "place_Å": "1.54 -1.36 2.59", "from_the_nearest_atom_with_the_most_spin_Å": 3.15, "neighbours": "4 N at 1.83 to 1.92 Å", "spin_on_each_atom": {"HSE06": -0.003, "DD-PBE0": -0.003, "r²SCAN": -0.002, "PBEsol": 0.001, "PBEsol on the mesh": 0.001}, "spin_in_its_sphere_in_HSE06": {"s": -0.001, "p": -0.001, "d": 0.001}, "isotropic_a_MHz": {"HSE06": -4.32, "DD-PBE0": -4.35, "r²SCAN": -5.59, "PBEsol": -5.79, "PBEsol on the mesh": -5.69}, "axial_b_MHz": {"HSE06": -0.24, "DD-PBE0": -0.24, "r²SCAN": -0.25, "PBEsol": -0.34, "PBEsol on the mesh": -0.34}, "principal_values_in_HSE06_MHz": [-4.8, -4.21, -3.94], "axis_of_b_in_HSE06": "0.51 0.85 -0.11", "quadrupole_coupling_eQVzz/h_MHz": {"HSE06": -6.16, "DD-PBE0": -6.14, "r²SCAN": -5.77, "PBEsol": -5.51, "PBEsol on the mesh": -5.44}, "η_in_HSE06": 0.47}, {"nucleus": "²⁷Al", "count": 1, "place_Å": "0.00 1.31 2.60", "from_the_nearest_atom_with_the_most_spin_Å": 4.55, "neighbours": "4 N at 1.84 to 1.92 Å", "spin_on_each_atom": {"HSE06": 0.002, "DD-PBE0": 0.002, "r²SCAN": 0.002, "PBEsol": 0.005, "PBEsol on the mesh": 0.005}, "spin_in_its_sphere_in_HSE06": {"s": -0.001, "d": 0.002}, "isotropic_a_MHz": {"HSE06": -4.17, "DD-PBE0": -4.18, "r²SCAN": -5.46, "PBEsol": -5.48, "PBEsol on the mesh": -5.38}, "axial_b_MHz": {"HSE06": 0.5, "DD-PBE0": 0.51, "r²SCAN": 0.54, "PBEsol": 0.64, "PBEsol on the mesh": 0.65}, "principal_values_in_HSE06_MHz": [-4.68, -4.68, -3.17], "axis_of_b_in_HSE06": "0.00 1.00 0.09", "quadrupole_coupling_eQVzz/h_MHz": {"HSE06": -5.28, "DD-PBE0": -5.26, "r²SCAN": -4.91, "PBEsol": -4.63, "PBEsol on the mesh": -4.72}, "η_in_HSE06": 0.48}], "agreement_between_methods": {"about": "Each is against HSE06. The overlap is 1 − Σ|s − s′|/Σ(|s| + |s′|) over all atoms, and is 1 where their spins are the same. The counts and the mean are over the shells above that have a principal value of 5 MHz or more in HSE06, and the mean is of the changes' sizes, in the principal value whose axis lies nearest to that of HSE06's largest. DD-PBE0 has nearly HSE06's share of exact exchange in this host, so their agreement is little test.", "DD-PBE0": {"overlap_of_the_atoms'_spins": 1.0, "shells_with_the_same_sign_of_a": "5 of 5", "same_strongest_shell": true, "mean_change_in_the_largest_principal_value_percent": 1}, "r²SCAN": {"overlap_of_the_atoms'_spins": 0.95, "shells_with_the_same_sign_of_a": "5 of 5", "same_strongest_shell": true, "mean_change_in_the_largest_principal_value_percent": 10}, "PBEsol": {"overlap_of_the_atoms'_spins": 0.86, "shells_with_the_same_sign_of_a": "5 of 5", "same_strongest_shell": true, "mean_change_in_the_largest_principal_value_percent": 20}}, "host_crystal": {"space_group": "P6_3mc", "primitive_cell_Å": ["3.1071 0.0000 0.0000", "-1.5536 2.6908 0.0000", "0.0000 0.0000 4.9789"], "supercell_matrix": [[-4, 0, 0], [1, -2, 2], [2, 5, 0]], "nearest_image_Å": 12.4}, "run_times": ["a rough start in PBEsol or PBEsol+U, an HSE06 relaxation, and the couplings in HSE06 and then in the three other methods, and in PBEsol on a mesh, in VASP (160 atoms): 4,321 s on 16 vCPUs (AMD EPYC).", "a rough start in PBEsol or PBEsol+U and an HSE06 relaxation of the other state, in VASP (160 atoms): 2,125 s on 16 vCPUs (AMD EPYC)."]}